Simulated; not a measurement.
{"formula": "BaSm2Sc2O7", "space_group": "P4_2/mnm", "property": "electric field gradients and quadrupole couplings", "method": {"name": "r²SCAN", "program": "our DFT code", "known_error": "In our tests on 74 crystals, 83 quadrupole couplings of various elements lay typically 10% from the measured ones, and within 25% four times in five, though small ones can be far off."}, "notes": ["The gradients are for atoms at rest. Vzz is the tensor's principal value of largest size. A coupling is the size of eQVzz/h, for the isotope's tabulated quadrupole moment Q (Stone, IAEA, INDC(NDS)-0833, 2021). A site's number counts its element's sites in the structure's order.", "Any hyperfine field from the 4f moments of Sm is left out.", "The remaining notes are on the crystal's structure and ground state.", "Sm is calculated as trivalent, with its 4f electrons held in the core, so their moment and levels are left out. Its PAW file is pslibrary's, regenerated with an added f projector that was set by agreement with VASP.", "The gap in r²SCAN is usually too narrow, but the 4f levels that are left out, above all Pr's and Tb's, can really lie inside a wide gap, and make the real one narrower still."], "values": {"sites": {"Ba": {"Vzz_1e21_V_per_m2": -11.8, "asymmetry": 0.54, "isotope": "137Ba", "quadrupole_coupling_size_MHz": 67.3, "highest_NQR_line_MHz": 35.2}, "Sm": {"Vzz_1e21_V_per_m2": null}, "Sc": {"Vzz_1e21_V_per_m2": 2.48, "asymmetry": 0.33, "Vzz_axis": "towards a neighbouring O", "isotope": "45Sc", "quadrupole_coupling_size_MHz": 13.2, "highest_NQR_line_MHz": 2.8}, "O1": {"Vzz_1e21_V_per_m2": 1.08, "asymmetry": 0.02, "isotope": "17O", "quadrupole_coupling_size_MHz": 0.67, "highest_NQR_line_MHz": 0.201}, "O2": {"Vzz_1e21_V_per_m2": -2.1, "asymmetry": 0.45, "isotope": "17O", "quadrupole_coupling_size_MHz": 1.3, "highest_NQR_line_MHz": 0.376}, "O3": {"Vzz_1e21_V_per_m2": 0.73, "asymmetry": 0.77, "isotope": "17O", "quadrupole_coupling_size_MHz": 0.45, "highest_NQR_line_MHz": 0.124}, "O4": {"Vzz_1e21_V_per_m2": -2.17, "asymmetry": 0.48, "isotope": "17O", "quadrupole_coupling_size_MHz": 1.35, "highest_NQR_line_MHz": 0.387}, "O5": {"Vzz_1e21_V_per_m2": 1.52, "asymmetry": 0.33, "isotope": "17O", "quadrupole_coupling_size_MHz": 0.943, "highest_NQR_line_MHz": 0.277}}}, "structure": {"cell": {"a": 5.786, "c": 20.086}, "sites": [["Ba", "4f", 0.2391, 0.2391, 0], ["Sm", "8j", 0.2221, 0.2221, 0.1847], ["Sc", "8j", 0.2416, 0.2416, 0.3968], ["O", "4e", 0, 0, 0.0945], ["O", "4e", 0, 0, 0.3683], ["O", "4g", 0.2855, 0.7145, 0], ["O", "8h", 0, 0.5, 0.1157], ["O", "8j", 0.3177, 0.3177, 0.289]], "relaxed_in": "r²SCAN", "starting_structure": "a calculated one from the Materials Project"}, "ground_state": {"method": "r²SCAN", "program": "our DFT code", "energy_above_hull_meV_per_atom": 0, "magnetic_order_without_4f_moments": "none"}, "notes_on_the_results": {"notes": ["In 10²¹ V/m², Vzz comes out as +9.58 (asymmetry 0.18) at Sm. That isn't given as a value, since the 4f electrons are frozen as a round shell, which leaves out their own gradient."]}, "run_times": {"this_property": ["Our DFT code, r²SCAN single point with electric field gradients (48 atoms, 64 k-points): 15 s on 16 vCPUs (AMD EPYC)."]}}